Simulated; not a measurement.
{"formula": "Sc4ZrZn", "space_group": "P4/mmm", "property": "electric field gradients and quadrupole couplings", "method": {"name": "r²SCAN", "program": "dft", "known_error": "In our tests on 74 crystals, 83 quadrupole couplings of various elements lay typically 10% from the measured ones, and within 25% four times in five, though small ones can be far off."}, "notes": ["The gradients are for atoms at rest. Vzz is the tensor's principal value of largest size. A coupling is the size of eQVzz/h, for the isotope's tabulated quadrupole moment Q (Stone, IAEA, INDC(NDS)-0833, 2021). A site's number counts its element's sites in the structure's order."], "caution": "Some of these results are doubtful; see the notes after them.", "structure": {"cell": {"a": 3.267, "c": 12.737}, "sites": [["Sc", "2g", 0, 0, 0.3675], ["Sc", "2h", 0.5, 0.5, 0.1727], ["Zr", "1a", 0, 0, 0], ["Zn", "1d", 0.5, 0.5, 0.5]], "relaxed_in": "r²SCAN", "starting_structure": "a calculated one from the Alexandria database"}, "values": {"sites": {"Sc1": {"Vzz_1e21_V_per_m2": -0.95, "asymmetry": 0.0, "Vzz_axis": "along c", "isotope": "45Sc", "quadrupole_coupling_size_MHz": 5.07, "highest_NQR_line_MHz": 1.09}, "Sc2": {"Vzz_1e21_V_per_m2": -0.42, "asymmetry": 0.0, "Vzz_axis": "along c", "isotope": "45Sc", "quadrupole_coupling_size_MHz": 2.26, "highest_NQR_line_MHz": 0.484}, "Zr": {"Vzz_1e21_V_per_m2": 2.74, "asymmetry": 0.0, "isotope": "91Zr", "quadrupole_coupling_size_MHz": 11.7, "highest_NQR_line_MHz": 3.5}, "Zn": {"Vzz_1e21_V_per_m2": 0.1, "asymmetry": 0.0, "isotope": "67Zn", "quadrupole_coupling_size_MHz": 0.285, "highest_NQR_line_MHz": 0.086}}}, "ground_state": {"method": "r²SCAN", "program": "dft", "energy_above_hull_meV_per_atom": 59, "magnetic_order": "none"}, "notes_on_the_results": {"notes": ["At Zr and Zn, a coarser mesh of k-points may change the gradient by up to a quarter, or by 0.04 × 10²¹ V/m² where it is small."]}, "run_times": {"this_property": ["r²SCAN single point with electric field gradients (6 atoms, 2,888 k-points): 10 s on 16 vCPUs (AMD EPYC).", "r²SCAN single point with electric field gradients (6 atoms, 1,350 k-points): 20 s on 4 vCPUs (AMD EPYC).", "Together these used 4.0 vCPU-minutes."]}}